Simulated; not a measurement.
{"guest": "Cl", "face": "CoAl(110)", "about": "Cl in place of Co, from the face inwards. That bears on whether it gathers at the face of a growing film of CoAl, or is buried in it. The face was cut from the crystal with a = 2.84 Å, with Al and Co outermost. It's the face that NiAl and RhAl have lowest in rev-vdW-DF2, and its surface energy is 5% above that of CoAl's own lowest, (210), at the middle of the film's range of chemical potentials. In r²SCAN+rVV10 a thinner clean slab has a lower magnetic state, which isn't used.", "method": "Plane-wave PAW DFT in VASP 6.6.1, with its usual datasets at 450 eV. rev-vdW-DF2 made the structures, from the proposals of the learned potential PET-MAD. RPBE, BEEF-vdW and r²SCAN+rVV10 are single points on those, with all lengths scaled to each one's own lattice. The face is an ideal one, in a small cell with no other defect, and energies are electronic unless they say otherwise. The slab is Al36Co36, 10.1 Å thick with its lowest 24 atoms held, in a cell of 0.68 nm² by 23.5 Å. Its k-mesh is 3×3 for structures and 4×4 shifted for energies, which are extrapolated from a Gaussian smearing of 0.2 eV, and have a dipole correction. The slab's runs have no spin, and each state was tested for a magnet from one start in rev-vdW-DF2. Against rev-vdW-DF2's, lengths are +1.3% in RPBE, +0.7% in BEEF-vdW, -0.7% in r²SCAN+rVV10. The guest is counted from HCl less ½ H2, in the gas, and the atom that it replaces from ferromagnetic solid Co, which needn't be in equilibrium with this compound.", "search": "One Co atom was replaced in each of 3 of its planes. At each site, PET-MAD relaxed 32 starts up to 1.5 Å off the site, and DFT the lowest one or two that stayed within 2.4 Å of it and left the other atoms on theirs. Any structure in which whole planes of the film had slid was set aside, even if lower, since these values are for the unfaulted film. The guest may be lower between the atoms, on top of the face, or where a neighbour has filled the site, none of which is sought here, and nor is any barrier.", "known_errors": ["Our check against measurements, mostly quoted ones, had only lone atoms in pure metals, with no halogen and only two on a lattice site. It added the interstitials' zero-point energies. For the deepest H's energy against the enthalpy of solution in the bulk, in 14 cases (H), rev-vdW-DF2 was off by a mean 0.11 eV (24% of their mean size), and by 21% in the changes between them, which met our mark. The first figure is 42% in RPBE, 52% in BEEF-vdW and 23% in r²SCAN+rVV10. For the face's state against the deepest, beside the enthalpy of segregation, in 15 cases (C, S, Si and H), rev-vdW-DF2 was off by a mean 0.29 eV (23% of their mean size), and by 56% in the changes between them, which missed our mark. The first figure is 25% in RPBE, 25% in BEEF-vdW and 30% in r²SCAN+rVV10. Those on a lattice site were off by 0.70 eV (50%) and 0.75 eV (79%), against measurements that we had marked beforehand as weak.", "In random samples, the differences between a case's states and tops moved by a mean 0.01 eV (1% of their mean size) and at most 0.10 eV, in 174 cases, with two more k-points each way in rev-vdW-DF2. Lone atoms' formation energies then moved by a mean 0.01 eV (1% of their mean size) and at most 0.14 eV, in 171 cases. The Bader charges' grid wasn't tested.", "Our DFT code, a second code with its own datasets, differed on the energies between states and tops by a mean 0.02 eV (1% of their mean size) and at most 0.14 eV, in 122 cases, and in r²SCAN+rVV10 by a mean 0.02 eV (1% of their mean size) and at most 0.15 eV, in 122 cases. It didn't repeat the formation energies.", "On lattice sites, a larger slab moved those differences in rev-vdW-DF2 by a mean 0.11 eV (13% of their mean size) and at most 0.53 eV, in 18 cases, and the formation energies by a mean 0.09 eV (5% of their mean size) and at most 0.59 eV, in 20 cases.", "Between the atoms, a larger slab moved those differences in rev-vdW-DF2 by a mean 0.08 eV (4% of their mean size) and at most 0.37 eV, in 9 cases, and the formation energies by a mean 0.05 eV (4% of their mean size) and at most 0.20 eV, in 9 cases.", "With three times the starts, on the same potential, 1 of 119 states and 1 of 15 tops were new or over 0.05 eV lower."], "sites": [{"site_under_the_outermost_atoms_Å": 0.2, "the_guest_lies": "beside or over the vacancy, rather than in it", "formation_energy_eV": {"rev-vdW-DF2": -1.07, "RPBE": -0.56, "BEEF-vdW": -0.79, "r²SCAN+rVV10": -1.2, "range": "0.64 eV, 71% of their mean size", "signs": "agree"}, "energy_over_that_at_4.1_Å_eV": {"rev-vdW-DF2": -5.85, "RPBE": -5.9, "BEEF-vdW": -5.99, "r²SCAN+rVV10": -6.7, "range": "0.85 eV, 14% of their mean size", "signs": "agree"}, "in_rev-vdW-DF2": {"move_off_the_site_Å": 2.3, "height_over_the_clean_face's_outermost_atoms_Å": 1.57, "nearest_neighbours_Å": {"Co": [2.29], "Al": [2.34]}, "bader_charge_e": -0.73, "largest_move_of_a_film_atom_Å": 0.12, "it_and_its_neighbours_Å": "Cl 0.00 0.00 1.57; Co 0.87 -1.24 -0.15; Al -1.62 -0.57 -0.02"}}, {"site_under_the_outermost_atoms_Å": 2.1, "the_guest_lies": "beside or over the vacancy, rather than in it", "formation_energy_eV": {"rev-vdW-DF2": 3.42, "RPBE": 4.16, "BEEF-vdW": 3.97, "r²SCAN+rVV10": 3.96, "range": "0.74 eV, 19% of their mean size", "signs": "agree"}, "energy_over_that_at_4.1_Å_eV": {"rev-vdW-DF2": -1.36, "RPBE": -1.18, "BEEF-vdW": -1.23, "r²SCAN+rVV10": -1.54, "range": "0.36 eV, 27% of their mean size", "signs": "agree"}, "in_rev-vdW-DF2": {"move_off_the_site_Å": 0.99, "height_over_the_clean_face's_outermost_atoms_Å": -1.31, "nearest_neighbours_Å": {"Co": [2.32, 2.32, 2.35], "Al": [2.4, 2.49, 2.49, 2.67]}, "bader_charge_e": -1.0, "largest_move_of_a_film_atom_Å": 0.85, "it_and_its_neighbours_Å": "Cl 0.00 0.00 -1.31; Co -1.99 -0.21 -0.15; Co 1.70 1.07 -0.14; Co 0.74 -2.10 -2.07; Al 0.34 -1.04 0.82; Al -1.70 -1.61 -2.15; Al 2.34 -0.15 -2.15; Al -0.70 1.99 0.33"}}, {"site_under_the_outermost_atoms_Å": 4.1, "the_guest_lies": "in the site", "formation_energy_eV": {"rev-vdW-DF2": 4.78, "RPBE": 5.34, "BEEF-vdW": 5.19, "r²SCAN+rVV10": 5.5, "range": "0.72 eV, 14% of their mean size", "signs": "agree"}, "in_rev-vdW-DF2": {"move_off_the_site_Å": 0.58, "height_over_the_clean_face's_outermost_atoms_Å": -3.72, "nearest_neighbours_Å": {"Al": [2.32, 2.33, 2.58, 2.6, 2.62, 2.71, 2.83], "Co": [2.38, 2.48]}, "bader_charge_e": -1.14, "largest_move_of_a_film_atom_Å": 0.4, "it_and_its_neighbours_Å": "Cl 0.00 0.00 -3.72; Al -0.70 1.04 -1.76; Al 1.46 1.77 -4.16; Co 1.72 0.29 -2.10; Co -1.02 2.24 -4.06; Al 0.36 -1.84 -1.94; Al -2.56 0.26 -4.09; Al 2.34 -1.11 -4.12; Al -0.54 0.95 -6.19; Al -1.48 -2.38 -4.09"}}], "run_times": ["rev-vdW-DF2 single points on a crystal at several volumes in VASP, 2 runs (2 atoms): 338 to 432 s each on 16 vCPUs (AMD EPYC).", "RPBE single points on a crystal at several volumes in VASP, 2 runs (2 atoms): 24 to 76 s each on 16 vCPUs (AMD EPYC).", "BEEF-vdW single points on a crystal at several volumes in VASP, 2 runs (2 atoms): 388 to 399 s each on 16 vCPUs (AMD EPYC).", "r²SCAN+rVV10 single points on a crystal at several volumes in VASP, 2 runs (2 atoms): 83 to 214 s each on 16 vCPUs (AMD EPYC).", "a search with the learned potential PET-MAD, 4 runs (72 atoms): 49 to 97 s each on 16 vCPUs (AMD EPYC, Intel Xeon).", "rev-vdW-DF2 relaxation of a slab in VASP, with the learned potential PET-MAD choosing the steps, 8 runs (72 atoms): 583 to 1,257 s each on 16 vCPUs (AMD EPYC, Intel Xeon).", "rev-vdW-DF2 single point on a slab in VASP, with Bader's charges by critic2, 5 runs (72 atoms): 515 to 1,269 s each on 16 vCPUs (AMD EPYC).", "RPBE, BEEF-vdW and r²SCAN+rVV10 single points on a slab in VASP, 4 runs (72 atoms): 3,101 to 4,293 s each on 16 vCPUs (AMD EPYC).", "rev-vdW-DF2 test for spin in VASP, 4 runs (72 atoms): 2,538 to 12,092 s each on 16 vCPUs (AMD EPYC, Intel Xeon).", "rev-vdW-DF2 relaxation of a molecule, and its single points in four functionals, in VASP, 2 runs (2 atoms): 132 to 182 s each on 16 vCPUs (AMD EPYC)."]}